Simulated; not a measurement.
{"step": "Ni(iPr-dad)2* → Ni(CH3CH(CH3)NCHCHNC(CH3)CH3)(iPr-dad)* + H*", "covered_by": "H*, 14 in the cell, or 8.5 a nm²", "abbreviations": {"iPr-dad": "1,4-diisopropyl-1,4-diazabutadiene, C8H16N2"}, "face": "NiAl(110)", "about": "Part of a network of reactions for the thermal atomic layer deposition of NiAl on itself. The slab was cut from the crystal at rev-vdW-DF2's lattice (a = 2.881 Å), and is 6.2 Å thick, with its lowest 50% of atoms held and Al and Ni outermost. In rev-vdW-DF2 it had the lowest surface energy of 8 endings of 5 low-index faces that aren't polar, each in its smallest cell, at chemical potentials midway between those of the film's equilibria with its two neighbouring solids. In rev-vdW-DF2's tests of this slab with Cl, CO and an adatom, a finer k-mesh than the energies' moved an energy of adsorption by up to 0.02 eV (1.2%), a wider cell (where the site was the same) by 0.01 eV (1.1%), and more held layers by 0.04 eV (2.9%), where the percentages are of those energies' mean size.", "method": "Plane-wave PAW DFT in our DFT code. rev-vdW-DF2 made the structures and vibrations, from starts that learned potentials proposed, and r²SCAN+rVV10, optB88-vdW and RPBE are single points on those structures. optB88-vdW is close kin to rev-vdW-DF2, so their agreement shows little. RPBE has no dispersion, so it binds large fragments too weakly, to the slab and to each other. A star marks what is adsorbed. Energies are electronic, with no zero-point energy unless they say so. PET-MAD ran with D3 dispersion. The slab is Al56Ni56, with its lowest 56 atoms held, in a cell of 1.64 nm² by 27.5 Å, with a dipole correction. Its k-mesh is 2×2 shifted for structures and 3×3 for energies, which are extrapolated from a Gaussian smearing of 0.2 eV. Each energy had a search for lower electronic states. rev-vdW-DF2's also tested for a magnet, and the other methods have spin only where it found one. In a bond or a structure the slab's atoms are marked (s) and the layer's (l), and z is from the slab's highest atom under the layer alone. Atoms count as bonded within 1.22 times the sum of their covalent radii plus 0.1 Å, and hollows of different stacking aren't told apart. Wavenumbers are with the slab held still, so by the reduced mass the stretch of a bond to one of its atoms is too low, by up to about half where that atom is much the lighter. The layer is held still too, so the stretch of a heavy atom's bond to one of its light atoms can be several times too low. The layer's copies are spectators, and whatever the equation names is added to them. Every structure has that same count, which stay whole on the slab but are arranged anew, and its energy is taken against the layer alone, as its own search arranged it, which needn't be the lowest way. What is added can squeeze the spectators into the rest of a small cell, which can cost more than on a wide face at this coverage. Only a metal atom that is added, bare or in a complex, may bond to spectators, and not if one of its ligands is their like. Any other bond to one counts as another species, and so as another step. Whether such a layer would form, or last at a process's temperature, isn't tested here. Each reactant and product is at its lowest found, in a cell of its own with the whole layer. But Ni(iPr-dad)2* was sought by landing the free molecule, so a lower form may lie behind a barrier. A path may pass through such a form, and the values still count from the given one.", "the_layer_alone_in_rev-vdW-DF2": {"copies_by_their_bonds": {"H to 1 Al and 2 Ni": 14}}, "search": "The learned potential PET-MAD began 18 scans and 40 guesses with the bonds half made, tried tops in 64 further arrangements of the spectators, and refined the lowest. DFT tried 3 of its lowest paths, and a lower one may exist. Moves between sites, of the spectators too, are taken to be faster than the step.", "known_errors": ["Against 15 barriers of small molecules on Ru, Rh, Ir and NiAl, derived from measurements (three are those of functionals that match molecular beams, one of them RPBE), the mean absolute error was 0.41 eV (46% of the mean size) in rev-vdW-DF2, 0.50 (55%) in r²SCAN+rVV10, 0.35 (39%) in optB88-vdW and 0.16 (18%) in RPBE. On average rev-vdW-DF2 put the 7 from the gas 0.56 eV (77%) too low, the 5 splittings on the surface 0.29 eV (31%) too low and the 3 recombinations 0.28 eV (22%) too high. In rev-vdW-DF2, 29 differences between them of over 0.2 eV (0.87 on average) were 58% off, and 86% had the right sign. So rev-vdW-DF2 missed our pass mark (0.2 eV and 25%, with differences under 50% off and 85% right in sign). RPBE met it. Trends between faces are barely tested. No measured case had a halogen, a precursor or a large ligand, or was on Mo or a silicide.", "In all 26 whole reactions that were checked against tabulated enthalpies (of metal halides, carbonyls and RuO₄), all four methods put the way from the gaseous precursor to the film too far uphill, by a mean 1.6 to 1.9 eV a molecule (47% to 57% of the mean size). Their spread doesn't show this error, and how it's shared among the steps is unknown.", "That check is of clean faces. Among spectators only two values were checked, water's binding among O on Ru and CO's barrier to burning among O on Rh (with 0.44 of a layer, against the measured 0.5), and the mean absolute error was 0.18 eV (20% of the mean size) in rev-vdW-DF2, 0.33 (37%) in r²SCAN+rVV10, 0.18 (21%) in optB88-vdW and 0.27 (30%) in RPBE. These are too few for a pass.", "A lower arrangement may exist. A fragment that is no step's reactant has seldom had such a start.", "Of 161 random states and tops on covered faces, a search twice as long from another seed found one lower by over 0.1 eV for 29 (18%), by 1.12 eV at most, and only a higher one for 25. It found one for 1 of the 2 that had none.", "In 14 random cases with no spin in the narrower cells, VASP's r²SCAN+rVV10 gave the saddles' heights over their two ends within 0.008 eV of this program's on average (1.0% of their mean size), and 0.04 eV at worst."], "outcome": "The top is a saddle that was converged on DFT's forces, with a negative curvature along its mode. DFT relaxations from its two sides gave the structures before and after it. Those could stop at 0.05 eV/Å, so either may be a shelf and no true minimum.", "top_above_the_reactants_eV": {"covered": {"rev-vdW-DF2": 0.84, "r²SCAN+rVV10": 0.53, "optB88-vdW": 0.84, "RPBE": 1.6, "range": "1.07 eV, 112% of their mean size (0.31 eV without RPBE)"}, "clean": {"rev-vdW-DF2": 0.88, "r²SCAN+rVV10": 0.95, "optB88-vdW": 0.98, "RPBE": 0.87}}, "top_above_the_free_molecule_eV": {"covered": {"rev-vdW-DF2": -0.16, "r²SCAN+rVV10": -0.48, "optB88-vdW": -0.44, "RPBE": 2.06, "range": "2.54 eV, 324% of their mean size (0.32 eV without RPBE)", "signs": "differ, but only by RPBE's"}, "clean": {"rev-vdW-DF2": -0.88, "r²SCAN+rVV10": -1.08, "optB88-vdW": -0.97, "RPBE": 1.69}}, "rise_of_the_top_from_the_clean_face_eV": {"rev-vdW-DF2": 0.72, "r²SCAN+rVV10": 0.59, "optB88-vdW": 0.53, "RPBE": 0.36, "range": "0.36 eV, 65% of their mean size (0.19 eV without RPBE)", "signs": "agree"}, "rates": {"about": "By transition-state theory, at kT/h over the highest in free energy of the top and the two sides, with no tunnelling, diffusion or count of equivalent paths. Where two fragments meet, a constant is per site, and is to be multiplied by both coverages. The adsorbate's atoms vibrate harmonically on a rigid slab, with imaginary modes and those under 50 cm⁻¹ raised to that, which understates the entropy of what is loosely bound. They leave out the layer's own vibrations and the entropy of its arrangements. The products apart have no energy here, so no rise to them is counted.", "°C": [200, 300, 400], "forward": {"rev-vdW-DF2_zero_point_change_to_the_top_eV": -0.18, "rev-vdW-DF2_prefactor_over_the_top_at_300_°C_per_s": "6.5e+11", "log10_rate_constant_per_s": {"rev-vdW-DF2": [4.7, 6.0, 6.9], "r²SCAN+rVV10": [8.0, 8.7, 9.3], "optB88-vdW": [4.7, 6.0, 6.9], "RPBE": [-3.4, -0.7, 1.2], "range": [11.4, 9.4, 8.1], "range_without_RPBE": [3.3, 2.7, 2.4]}}, "from_the_gas": {"about": "Of an ideal gas that is trapped at every collision, and then either leaves or takes this step, on 15 sites a nm². It assumes a free way to where the path begins, which may be a ready hole in the layer, so the real chance may be orders of magnitude lower.", "collisions_per_site_and_s_at_10_Pa": [4400.0, 4000.0, 3700.0], "log10_chance_per_collision_if_the_way_in_is_free": {"rev-vdW-DF2": [-4.0, -4.4, -4.6], "r²SCAN+rVV10": [-0.7, -1.6, -2.2], "optB88-vdW": [-1.1, -2.0, -2.5], "RPBE": [-27.7, -23.9, -21.3], "range": [27.0, 22.3, 19.1], "range_without_RPBE": [3.3, 2.8, 2.4]}}}, "in_rev-vdW-DF2": {"apart": {"Ni(iPr-dad)2*": "it lies clear of the slab", "H*": "H to 1 Al and 1 Ni"}, "along_the_path": {"before": {"eV_against_the_top_on_the_structures_mesh": -0.81, "parting_C44–H45_Å": 1.12, "bonded": "no bond to the slab"}, "top": {"eV_against_the_top_on_the_structures_mesh": 0.0, "parting_C44–H45_Å": 1.87, "bonded": "C to 1 Al; H to 1 Ni"}, "after": {"eV_against_the_top_on_the_structures_mesh": -0.07, "parting_C44–H45_Å": 2.41, "bonded": "C to 1 Al; H to 1 Al and 1 Ni"}}, "at_the_top": {"bonds_to_the_slab_Å": {"C41–Al(s)": [2.31], "H45–Ni(s)": [1.54]}, "own_bonds_Å": {"C2–C6": 1.53, "C6–C8": 1.53, "Ni1–N12": 1.89, "C6–N12": 1.47, "N12–C13": 1.33, "C13–C15": 1.41, "Ni1–N17": 1.92, "C15–N17": 1.32, "N17–C18": 1.47, "C18–C20": 1.53, "C18–C24": 1.53, "C28–C32": 1.53, "C32–C34": 1.53, "Ni1–N38": 1.94, "C32–N38": 1.48, "N38–C39": 1.31, "C39–C41": 1.44, "Ni1–N43": 1.9, "C41–N43": 1.41, "N43–C44": 1.33, "C44–C46": 1.51, "C44–C50": 1.5}, "bader_charge_e": -0.35, "bader_charges_e": {"Ni1": 0.88, "C2": 0.02, "C6": 0.34, "C8": 0.02, "N12": -1.06, "C13": 0.48, "C15": 0.49, "N17": -1.06, "C18": 0.36, "C20": 0.02, "C24": 0.03, "C28": 0.02, "C32": 0.34, "C34": 0.0, "N38": -1.11, "C39": 0.55, "C41": -0.02, "N43": -1.11, "C44": 0.52, "C46": 0.01, "C50": 0.02}, "work_function_eV": {"the_layer_alone": 4.46, "with_it": 3.36}, "moment_of_the_cell_μB": 0.73, "wavenumbers_cm-1": "337i 24 27 35 49 53 61 67 76 80 86 91 103 115 138 147 151 168 174 176 196 201 225 229 236 243 252 256 265 273 279 287 296 317 323 326 369 375 394 401 406 419 452 457 483 505 511 540 559 569 573 607 609 669 690 756 760 812 821 842 851 860 874 899 901 902 911 919 925 926 936 942 950 1008 1020 1029 1054 1060 1091 1100 1102 1113 1117 1133 1137 1148 1153 1157 1226 1232 1264 1273 1289 1290 1296 1305 1319 1336 1340 1342 1345 1351 1356 1359 1361 1364 1376 1391 1406 1410 1422 1426 1428 1431 1434 1435 1435 1441 1444 1447 1449 1457 1461 1463 1471 1498 1540 1672 2875 2880 2892 2907 2930 2934 2936 2938 2940 2947 2951 2954 2968 2980 2995 2999 3004 3005 3007 3011 3011 3011 3014 3015 3017 3026 3031 3048 3055 3066 3084", "to_the_nearest_spectators_Å": ["H45–H(l) 2.07", "H35–H(l) 2.29", "H10–H(l) 2.40"], "structure_Å": "Ni1 0.00 0.00 4.11; C2 -3.87 -0.57 3.98; H3 -4.73 -0.55 3.29; H4 -4.25 -0.50 5.01; H5 -3.36 -1.53 3.85; C6 -2.93 0.61 3.67; H7 -2.55 0.46 2.64; C8 -3.68 1.94 3.72; H9 -4.16 2.10 4.70; H10 -4.47 1.95 2.96; H11 -3.00 2.78 3.52; N12 -1.74 0.60 4.53; C13 -1.87 1.01 5.79; H14 -2.83 1.32 6.21; C15 -0.68 1.01 6.55; H16 -0.66 1.32 7.59; N17 0.39 0.60 5.88; C18 1.69 0.47 6.54; H19 2.44 0.79 5.80; C20 1.87 1.34 7.79; H21 1.62 2.39 7.58; H22 2.92 1.30 8.11; H23 1.25 0.99 8.63; C24 1.97 -1.01 6.85; H25 2.98 -1.13 7.26; H26 1.24 -1.38 7.58; H27 1.88 -1.61 5.93; C28 -1.23 -2.76 5.41; H29 -0.39 -2.95 6.10; H30 -1.60 -1.74 5.59; H31 -2.03 -3.48 5.64; C32 -0.77 -2.95 3.96; H33 -1.64 -2.82 3.29; C34 -0.22 -4.36 3.77; H35 0.05 -4.57 2.72; H36 0.66 -4.53 4.41; H37 -1.00 -5.08 4.05; N38 0.17 -1.86 3.60; C39 1.31 -2.11 3.01; H40 1.63 -3.13 2.75; C41 2.18 -1.00 2.69; H42 3.25 -1.23 2.77; N43 1.70 0.19 3.28; C44 2.45 1.30 3.28; H45 2.38 1.24 1.42; C46 3.95 1.27 3.31; H47 4.37 2.18 2.86; H48 4.40 0.41 2.80; H49 4.30 1.24 4.36; C50 1.82 2.59 3.70; H51 2.03 2.82 4.76; H52 2.25 3.42 3.11; H53 0.73 2.57 3.56; Al(s) 2.24 -0.70 0.40; Ni(s) 2.52 1.78 -0.02; H(l) 3.43 2.94 0.85; H(l) 1.34 -4.43 0.83; H(l) -3.38 2.28 0.84"}}, "notes": ["Ni(iPr-dad)2* is bound differently on the clean face (Ni to 2 Al and 1 Ni; N to 1 Al (×2); C to 1 Ni), so the two faces' values are of unlike states.", "The top's structure and vibrations were found without spin. Its single point has spin, which lowers it by 0.03 eV in rev-vdW-DF2.", "In RPBE the reactant lies above the free molecule at this structure, so barriers and rates from that state mean little there."], "doubts": ["The barrier to getting through the layer from the gas has no estimate here, and may be what limits this step."], "run_times": ["a search for a fragment's layers with the learned potential PET-MAD (151 atoms): 2,914 s on 16 vCPUs (AMD EPYC).", "anneals by molecular dynamics, and relaxations with a learned potential, and not DFT (126 atoms): 68 s on one shared H100.", "relaxations with a learned potential, and not DFT (126 atoms): 1 s on one shared H100.", "rev-vdW-DF2 relaxation of a slab in our DFT code, 4 runs (126 atoms): 67 to 83 s each on 16 vCPUs (AMD EPYC).", "rev-vdW-DF2 single point on a slab in our DFT code, with a search for lower electronic states, 4 runs (126 to 179 atoms): 195 to 772 s each on 16 vCPUs (AMD EPYC, Intel Xeon).", "a search for a fragment's poses with the learned potential PET-MAD (165 atoms): 1,870 s on 16 vCPUs (AMD EPYC).", "a search for a step's saddles with the learned potential PET-MAD, 2 runs (165 to 179 atoms): 3,136 to 3,337 s each on 16 vCPUs (AMD EPYC).", "a search for a fragment's poses among spectators with the learned potential PET-MAD (179 atoms): 1,052 s on 16 vCPUs (Intel Xeon).", "rev-vdW-DF2 search for a saddle and its ends in our DFT code, with the learned potential PET-MAD choosing the steps (179 atoms): 3,994 s on 16 vCPUs (Intel Xeon).", "r²SCAN+rVV10 single point on a slab in our DFT code, with a search for lower electronic states (126 atoms): 1,145 s on 16 vCPUs (Intel Xeon).", "optB88-vdW single point on a slab in our DFT code, with a search for lower electronic states (126 atoms): 75 s on 16 vCPUs (AMD EPYC).", "RPBE single point on a slab in our DFT code, with a search for lower electronic states (126 atoms): 179 s on 16 vCPUs (Intel Xeon).", "r²SCAN+rVV10 single point on a slab in our DFT code, with a search for lower electronic states (179 atoms): 494 s on 32 vCPUs (AMD EPYC).", "optB88-vdW single point on a slab in our DFT code, with a search for lower electronic states (179 atoms): 267 s on 32 vCPUs (AMD EPYC).", "RPBE single point on a slab in our DFT code, with a search for lower electronic states (179 atoms): 219 s on 32 vCPUs (AMD EPYC).", "rev-vdW-DF2 force constants of an adsorbate by finite differences in our DFT code, 9 runs (179 atoms): 1,055 to 3,512 s each on 16 vCPUs (AMD EPYC, Intel Xeon)."]}